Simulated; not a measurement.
{"formula": "BaZnFeF7", "space_group": "P2_1/c", "property": "band gap", "method": {"name": "HSE06, without phonons or spin–orbit coupling", "program": "dft", "known_error": "In our tests on 44 magnetic insulators of 3d metals, HSE06 missed the measured gap, mostly an edge of absorption, by 0.7 eV on average, and was usually too wide."}, "notes": ["Excitations within a partly filled d shell can absorb light far below this gap.", "Coordinates of k are in the reciprocal axes of the conventional cell.", "The remaining notes are on the crystal's structure and ground state.", "r²SCAN+U can choose the wrong magnetic order, or give one to a crystal that really has none."], "caution": "The crystal's structure or ground state is in some doubt; see the notes after the results.", "values": {"band_gap_eV": 5.09, "gap_type": "direct", "valence_top_at": "Γ", "conduction_bottom_at": "Γ", "least_direct_gap_eV": 5.09, "sizes_of_the_largest_moments_within_atomic_spheres_μB": {"Fe": 4.07, "F": 0.12}}, "structure": {"cell": {"a": 5.573, "b": 9.926, "c": 9.554, "beta": 92.85}, "sites": [["Ba", "4e", 0.2394, 0.1813, 0.0015], ["Zn", "4e", 0.2006, 0.6027, 0.8102], ["Fe", "4e", 0.3028, 0.609, 0.1877], ["F", "4e", 0.0239, 0.7095, 0.247], ["F", "4e", 0.1104, 0.5412, 0.6255], ["F", "4e", 0.1338, 0.0509, 0.6278], ["F", "4e", 0.2433, 0.6917, 0.001], ["F", "4e", 0.3864, 0.0572, 0.3783], ["F", "4e", 0.3904, 0.5404, 0.367], ["F", "4e", 0.4779, 0.7222, 0.7474]], "relaxed_in": "r²SCAN+U (U = 2.5 eV on Fe)", "starting_structure": "a measured one from the Crystallography Open Database"}, "ground_state": {"method": "r²SCAN+U", "program": "dft", "energy_above_hull_meV_per_atom": 0, "band_gap_eV": 3.5, "magnetic_order": "antiferromagnetic", "kind_of_order_is_decided_in_this_method": false}, "notes_on_the_results": {"notes": ["The conduction bands are as low at the zone-boundary point k = (0, 0.5, 0), to within 0.01 eV.", "The remaining notes are on the crystal's structure and ground state.", "The magnetic order is undecided, since the lowest states are too close to rank with confidence."]}, "run_times": {"this_property": ["HSE06 single point with band energies (40 atoms, 12 k-points, bands at 9 k-points, spin-polarised): 5.2 min on 16 vCPUs (AMD EPYC)."]}}